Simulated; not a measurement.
{"formula": "LuV2O6", "space_group": "P-1", "property": "surface energy and band edges", "of": {"face": "(0 1 1)", "termination": "O, with O at 0.09 Å, O at 0.26 Å and V at 0.97 Å beneath it as cut"}, "method": {"name": "r²SCAN+U (U = 1 eV on V) on a slab", "program": "dft", "known_error": "Magnets with a gap are untested, and on ten faces of other crystals ionisation energies were on average 0.8 eV too low in r²SCAN and 0.4 eV off in HSE06, and up to 1.7 and 1.1 too low. No slab in those tests had a U."}, "notes": ["The slab was started in the crystal's magnetic order, and no other was tried at the face.", "The moments are sizes, for each element's outermost atoms, however deep those lie. Each is within a sphere whose radius is about 0.4 of its atom's shortest bond, so a change in that bond at the face changes the value by that alone.", "The cut parts a slightly buckled plane of atoms, and a face that ends in the whole plane can have very different values.", "The cut breaks 9.4 Lu–O (2.19 to 2.21 Å) and 4.7 V–O (1.81 Å) bonds per nm², for the two new faces together.", "The slab is bare and stoichiometric. A learned potential (PET-OMat) chose its cut and starting positions, from which r²SCAN+U relaxed it, with its middle held. A reconstruction may have been missed.", "The remaining notes are on the crystal's structure and ground state.", "r²SCAN+U can choose the wrong magnetic order, or give one to a crystal that really has none.", "A U can give moments to a compound with one d electron that really has none, as it does the metal SrVO₃, and VO₂, whose ions really pair.", "With a U, an order of the d orbitals can distort a crystal far more than it really does."], "caution": "Some of these results are doubtful; see the notes after them.", "values": {"surface_energy_J_per_m2": 0.87, "ionisation_energy_eV": 6.12, "electron_affinity_eV": 4.87, "gap_at_face_eV": 1.25, "tensile_surface_stress_averaged_over_directions_N_per_m": 0.8, "outer_atoms_move_out_from_slab_middle_A": {"O": 0.13}, "moment_within_spheres_of_topmost_atoms_μB": {"V": 0.01}, "their_moment_within_spheres_in_the_crystal_μB": {"V": 0.7}}, "structure": {"cell": {"a": 5.083, "b": 6.584, "c": 7.247, "alpha": 74.67, "beta": 69.52, "gamma": 69.78}, "sites": [["Lu", "2i", 0.0266, 0.0337, 0.2197], ["V", "2i", 0.2476, 0.3572, 0.3547], ["V", "2i", 0.2823, 0.3794, 0.8333], ["O", "2i", 0.1415, 0.3836, 0.1238], ["O", "2i", 0.1774, 0.4487, 0.5865], ["O", "2i", 0.188, 0.1199, 0.8971], ["O", "2i", 0.1988, 0.1053, 0.4491], ["O", "2i", 0.3478, 0.7061, 0.2243], ["O", "2i", 0.381, 0.6923, 0.7439]], "relaxed_in": "r²SCAN+U (U = 1 eV on V)", "starting_structure": "a calculated one from the Alexandria database", "slab": {"atoms": 108, "thickness_A": 29.6, "surface_cell": {"a": 5.08, "b": 8.4, "gamma": 88.2}}}, "ground_state": {"method": "r²SCAN+U", "program": "dft", "energy_above_hull_meV_per_atom": 65, "magnetic_order": "antiferromagnetic", "kind_of_order_is_decided_in_this_method": false}, "notes_on_the_results": {"notes": ["Relaxing moves O atoms by up to 1.5 Å, so the values are of a face that has rearranged, and may no longer end as it was cut.", "A calculation of the band edges in HSE06 failed.", "In the slab's middle, the orbitals that have a U started from the crystal's own filling. Near its faces they went on from a thinner slab's, which had started from that too. The free atoms were slightly shaken. Some or all of the outer V ions ended in another filling than the crystal's. The outer ions' other fillings weren't searched, and one may lie lower.", "Another cut of this face, which the learned potential puts about as low or lower, wasn't calculated to the end or failed a check.", "The remaining notes are on the crystal's structure and ground state.", "The crystal's relaxation began in space group C2/m with 9 atoms in the primitive cell, and didn't keep that symmetry.", "Against the structure on which the magnetic orders were first compared, the lowest one's relaxation strains the crystal by up to 1.5% and shifts atoms by up to 0.30 Å."]}, "run_times": {"this_property": ["The learned potential PET-OMat, first guess at the structure, which DFT may not use (36 atoms): 12 s on 4 vCPUs (AMD EPYC).", "The learned potential PET-OMat, screening and relaxations of candidate slabs, 6 runs: from 11 s (at most 96 atoms) to 13 min (at most 200 atoms, 9 faces) on 16 vCPUs (AMD EPYC), summing to 27 min.", "r²SCAN+U relaxation in a fixed cell, 12 runs (spin-polarised): from 86 s (36 atoms, 36 k-points, 7 steps) to 8.9 min (180 atoms, 4 k-points, cell with vacuum, 8 steps) on 16 vCPUs, summing to 48 min.", "r²SCAN+U single point, 16 runs (spin-polarised): from 25 s (36 atoms, 36 k-points) to 5.2 min (180 atoms, 6 k-points, cell with vacuum) on 16 vCPUs (AMD EPYC), summing to 25 min.", "r²SCAN+U single point with band energies, 5 runs (spin-polarised): from 20 s (36 atoms, 20 k-points, bands at 1 k-point) to 14 min (180 atoms, 6 k-points, bands at 17 k-points, cell with vacuum) on 16 vCPUs (AMD EPYC), summing to 32 min.", "HSE06 single point with band energies (36 atoms, 20 k-points, bands at 4 k-points, spin-polarised): 1.8 min on 32 vCPUs (AMD EPYC).", "HSE06 single point, unfinished, 2 runs (72 atoms, spin-polarised, cell with vacuum): 10 h (6 k-points) and 10 h (3 k-points) on 16 vCPUs (AMD EPYC).", "HSE06 single point, 2 runs (spin-polarised, cell with vacuum): 54 min (72 atoms, 3 k-points) and 3.5 h (108 atoms, 4 k-points) on 32 vCPUs.", "Together these used 496 vCPU-hours.", "These runs were for 5 cuts of its faces together."]}}